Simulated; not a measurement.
{"formula": "C7H7BN2O", "space_group": "P2_1/c", "property": "electric field gradients and quadrupole couplings", "method": {"name": "r²SCAN+rVV10", "program": "dft", "known_error": "In our tests on 74 crystals, 83 quadrupole couplings of various elements lay typically 10% from the measured ones, and within 25% four times in five, though small ones can be far off."}, "notes": ["The gradients are for atoms at rest. Vzz is the tensor's principal value of largest size. A coupling is the size of eQVzz/h, for the isotope's tabulated quadrupole moment Q (Stone, IAEA, INDC(NDS)-0833, 2021). A site's number counts its element's sites in the structure's order.", "Our tests had no ²H, and no ¹⁴N in a molecule. Where water or a CH₃, NH₃ or NH₄ group turns, a measured coupling is an average, and can be far smaller.", "The remaining notes are on the crystal's structure and ground state.", "In a crystal of molecules, the gap in r²SCAN+rVV10 was typically 35 to 45% narrower than by G₀W₀ in our tests."], "structure": {"cell": {"a": 7.396, "b": 7.226, "c": 12.182, "beta": 96.57}, "sites": [["C", "4e", 0.0956, 0.2013, 0.4105], ["C", "4e", 0.1082, 0.1878, 0.8175], ["C", "4e", 0.1628, 0.2356, 0.0139], ["C", "4e", 0.1951, 0.0181, 0.828], ["C", "4e", 0.2421, 0.059, 0.0261], ["C", "4e", 0.263, 0.5506, 0.4323], ["C", "4e", 0.3017, 0.5125, 0.6339], ["H", "4e", 0.0339, 0.0653, 0.4009], ["H", "4e", 0.0495, 0.2372, 0.7372], ["H", "4e", 0.1573, 0.1783, 0.5863], ["H", "4e", 0.2108, 0.5636, 0.2549], ["H", "4e", 0.2864, 0.0711, 0.2064], ["H", "4e", 0.4, 0.683, 0.8003], ["H", "4e", 0.4629, 0.5935, 0.094], ["B", "4e", 0.36, 0.7377, 0.4545], ["O", "4e", 0.4122, 0.6406, 0.8783], ["N", "4e", 0.3723, 0.6749, 0.6548], ["N", "4e", 0.3989, 0.7138, 0.0689]], "relaxed_in": "r²SCAN+rVV10", "starting_structure": "a measured one from the Crystallography Open Database"}, "values": {"sites": {"C1": {"Vzz_1e21_V_per_m2": 3.05, "asymmetry": 0.19}, "C2": {"Vzz_1e21_V_per_m2": 3.01, "asymmetry": 0.17}, "C3": {"Vzz_1e21_V_per_m2": 2.85, "asymmetry": 0.27}, "C4": {"Vzz_1e21_V_per_m2": 3.11, "asymmetry": 0.13}, "C5": {"Vzz_1e21_V_per_m2": 2.98, "asymmetry": 0.2}, "C6": {"Vzz_1e21_V_per_m2": 3.61, "asymmetry": 0.57}, "C7": {"Vzz_1e21_V_per_m2": 2.02, "asymmetry": 0.61}, "H1": {"Vzz_1e21_V_per_m2": 2.92, "asymmetry": 0.06, "isotope": "2H", "quadrupole_coupling_size_MHz": 0.202, "highest_NQR_line_MHz": 0.155}, "H2": {"Vzz_1e21_V_per_m2": 2.87, "asymmetry": 0.06, "isotope": "2H", "quadrupole_coupling_size_MHz": 0.198, "highest_NQR_line_MHz": 0.152}, "H3": {"Vzz_1e21_V_per_m2": 2.92, "asymmetry": 0.07, "isotope": "2H", "quadrupole_coupling_size_MHz": 0.202, "highest_NQR_line_MHz": 0.155}, "H4": {"Vzz_1e21_V_per_m2": 2.82, "asymmetry": 0.06, "isotope": "2H", "quadrupole_coupling_size_MHz": 0.195, "highest_NQR_line_MHz": 0.149}, "H5": {"Vzz_1e21_V_per_m2": 2.79, "asymmetry": 0.11, "isotope": "2H", "quadrupole_coupling_size_MHz": 0.193, "highest_NQR_line_MHz": 0.15}, "H6": {"Vzz_1e21_V_per_m2": 2.94, "asymmetry": 0.09, "isotope": "2H", "quadrupole_coupling_size_MHz": 0.203, "highest_NQR_line_MHz": 0.157}, "H7": {"Vzz_1e21_V_per_m2": 3.09, "asymmetry": 0.19, "isotope": "2H", "quadrupole_coupling_size_MHz": 0.214, "highest_NQR_line_MHz": 0.17}, "B": {"Vzz_1e21_V_per_m2": 2.76, "asymmetry": 0.35, "Vzz_axis": "at 89° to its shortest bond (to O)", "isotope": "11B", "quadrupole_coupling_size_MHz": 2.71, "highest_NQR_line_MHz": 1.38}, "O": {"Vzz_1e21_V_per_m2": 10.1, "asymmetry": 0.37, "isotope": "17O", "quadrupole_coupling_size_MHz": 6.27, "highest_NQR_line_MHz": 1.83}, "N1": {"Vzz_1e21_V_per_m2": -9.78, "asymmetry": 0.28, "isotope": "14N", "quadrupole_coupling_size_MHz": 4.83, "highest_NQR_line_MHz": 3.97}, "N2": {"Vzz_1e21_V_per_m2": 7.22, "asymmetry": 0.55, "isotope": "14N", "quadrupole_coupling_size_MHz": 3.57, "highest_NQR_line_MHz": 3.17}}}, "ground_state": {"method": "r²SCAN+rVV10", "program": "dft", "energy_above_hull_meV_per_atom": 239, "magnetic_order": "none"}, "notes_on_the_results": {"notes": ["By Löwdin's projections, B's p orbital along the axis of Vzz holds 0.54 electrons, and the two across it 0.69 each on average. These counts move charge from anions to cations, so they compare only between sites with like neighbours, and to about 0.03 electron. In our tests an imbalance of under 0.2 electron followed the gradient poorly.", "The remaining notes are on the crystal's structure and ground state.", "Its volume ends 8% smaller than in the measured structure from which it began. The calculation leaves out thermal and zero-point expansion."]}, "run_times": {"this_property": ["r²SCAN+rVV10 single point with electric field gradients (72 atoms, 60 k-points): 41 s on 16 vCPUs (Intel Xeon).", "r²SCAN+rVV10 single point (72 atoms, 60 k-points): 49 s on 16 vCPUs (Intel Xeon).", "Together these used 24 vCPU-minutes."]}}